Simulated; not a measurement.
{"formula": "LiBa2Al(CN2)4", "space_group": "P2_12_12_1", "property": "refractive index and optical absorption", "method": {"name": "r²SCAN by independent particles, moved to HSE06's gap, without excitons, local fields, phonons or spin–orbit coupling", "program": "dft", "known_error": "In our tests on 54 crystals with direct gaps over 1.2 eV, it missed the refractive index measured below the gap by 3% on average, while Abbe numbers were about a quarter too high, and absorption near the edge was often only half the measured."}, "notes": ["Local fields, which are strong in a molecule or a molecular ion, would lower the index most along its bonds, and can halve the birefringence.", "The remaining notes are on the crystal's structure and ground state.", "The gap in r²SCAN is typically 20 to 30% too narrow, by our tests."], "values": {"refractive_index_at_long_wavelengths": 1.81, "electronic_permittivity": 3.28, "refractive_index_at_589_nm": 1.84, "refractive_index_at_589_nm_by_polarisation": {"along a": 1.84, "along b": 1.93, "along c": 1.76}, "birefringence_at_long_wavelengths": 0.154, "birefringence_at_589_nm": 0.166, "abbe_number": 36, "onset_of_direct_absorption_at_1_per_μm_eV": 5.72, "onset_above_band_gap_eV": 0.28, "onset_of_direct_absorption_at_10_per_μm_eV": 6.18, "direct_absorption_at_589_nm_per_μm": 0, "efficiency_of_an_ideal_solar_cell_0.5_μm_thick_by_direct_absorption_percent": 0.0}, "structure": {"cell": {"a": 6.89, "b": 11.814, "c": 11.886}, "sites": [["Li", "4a", 0.034, 0.1261, 0.1696], ["Ba", "4a", 0.2055, 0.8773, 0.4134], ["Ba", "4a", 0.2139, 0.3794, 0.5936], ["Al", "4a", 0.0274, 0.6222, 0.8331], ["C", "4a", 0.1606, 0.4182, 0.8768], ["C", "4a", 0.1597, 0.9236, 0.1107], ["C", "4a", 0.2206, 0.672, 0.6417], ["C", "4a", 0.2344, 0.1802, 0.3645], ["N", "4a", 0.0593, 0.989, 0.0589], ["N", "4a", 0.0744, 0.4978, 0.9246], ["N", "4a", 0.1081, 0.6014, 0.6857], ["N", "4a", 0.1209, 0.1071, 0.3377], ["N", "4a", 0.1459, 0.7471, 0.8958], ["N", "4a", 0.169, 0.2624, 0.0978], ["N", "4a", 0.2378, 0.1438, 0.6656], ["N", "4a", 0.2425, 0.3418, 0.8296]], "relaxed_in": "r²SCAN", "starting_structure": "a calculated one from the Materials Project"}, "ground_state": {"method": "r²SCAN", "program": "dft", "energy_above_hull_meV_per_atom": 0, "magnetic_order": "none"}, "notes_on_the_results": {"notes": ["Every transition is moved up by 0.87 eV, which makes the least direct gap 5.57 eV, as in HSE06. The band gap in HSE06 is 5.44 eV, and without phonons nothing is absorbed between the two.", "The transition across r²SCAN's least direct gap, at Γ, is forbidden or nearly so: its Kane energy 2|p|²/m is under 0.01 eV. The first transition at that point whose mean Kane energy is 1 eV or more lies 1.01 eV higher.", "The polarisations' onsets lie close together: their spread, from where one reaches 1 per μm to where all do, is 0.05 eV.", "Up to 13 eV, the mean ε₂, smoothed by 0.1 eV, has a peak of 5.9 at 7.3 eV.", "The onsets share the error of HSE06's gap. In our tests on crystals other than halides to which it gave 4 to 6 eV, HSE06 missed 14 measured band gaps by 0.4 eV on average, nearly always too narrow, and 28 edges of absorption by as much, either way."]}, "run_times": {"this_property": ["HSE06 single point with band energies (64 atoms, 8 k-points, bands at 5 k-points): 73 s on 32 vCPUs (AMD EPYC).", "r²SCAN single point with independent-particle optics (64 atoms, 16 k-points, 405 bands, k·p interpolation between the k-points): 1.9 min on 16 vCPUs (AMD EPYC).", "r²SCAN single point with independent-particle optics (64 atoms, 16 k-points, 1 k-point for the optics, 164 empty bands): 52 s on 16 vCPUs (AMD EPYC).", "Together these used 84 vCPU-minutes."]}}